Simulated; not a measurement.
{"formula": "Sr2NiRh3Sb4", "space_group": "P-4m2", "property": "electric field gradients and quadrupole couplings", "method": {"name": "r²SCAN", "program": "our DFT code", "known_error": "In our tests on 74 crystals, 83 quadrupole couplings of various elements lay typically 10% from the measured ones, and within 25% four times in five, though small ones can be far off."}, "notes": ["The gradients are for atoms at rest. Vzz is the tensor's principal value of largest size. A coupling is the size of eQVzz/h, for the isotope's tabulated quadrupole moment Q (Stone, IAEA, INDC(NDS)-0833, 2021). A site's number counts its element's sites in the structure's order.", "Spin–orbit coupling is left out, which can move the gradients at and beside Sb. In our tests it moved some heavy elements' by next to nothing, and Bi's in Bi₂Se₃ by over half.", "The gradient at Ni is less sure than the known error says. In our repeats of gradients over 0.3 × 10²¹ V/m² that passed our other checks, our DFT code's and VASP's sizes differed by over a quarter at 17 of 48 sites of Ni and 12 of 44 of Ir, against 4% of all others."], "caution": "Some of these results are doubtful; see the notes after them.", "values": {"sites": {"Sr": {"Vzz_1e21_V_per_m2": 1.17, "asymmetry": 0.67, "isotope": "87Sr", "quadrupole_coupling_size_MHz": 8.64, "highest_NQR_line_MHz": 1.39}, "Ni": {"Vzz_1e21_V_per_m2": -0.34, "asymmetry": 0.0, "isotope": "61Ni", "quadrupole_coupling_size_MHz": 1.33, "highest_NQR_line_MHz": 0.665}, "Rh1": {"Vzz_1e21_V_per_m2": 1.74, "asymmetry": 0.0}, "Rh2": {"Vzz_1e21_V_per_m2": -3.76, "asymmetry": 0.05}, "Sb1": {"Vzz_1e21_V_per_m2": -18.6, "asymmetry": 0.0, "Vzz_axis": "along c", "isotope": "121Sb", "quadrupole_coupling_size_MHz": 244, "highest_NQR_line_MHz": 73.3}, "Sb2": {"Vzz_1e21_V_per_m2": -18.5, "asymmetry": 0.0, "Vzz_axis": "along c", "isotope": "121Sb", "quadrupole_coupling_size_MHz": 243, "highest_NQR_line_MHz": 72.8}, "Sb3": {"Vzz_1e21_V_per_m2": -1.41, "asymmetry": 0.05, "Vzz_axis": "at right angles to c", "isotope": "121Sb", "quadrupole_coupling_size_MHz": 18.5, "highest_NQR_line_MHz": 5.55}}}, "structure": {"cell": {"a": 4.599, "c": 10.366}, "sites": [["Sr", "2g", 0, 0.5, 0.2452], ["Ni", "1a", 0, 0, 0], ["Rh", "1b", 0.5, 0.5, 0], ["Rh", "2g", 0, 0.5, 0.6231], ["Sb", "1c", 0.5, 0.5, 0.5], ["Sb", "1d", 0, 0, 0.5], ["Sb", "2g", 0, 0.5, 0.8789]], "relaxed_in": "r²SCAN", "starting_structure": "a calculated one from the Alexandria database"}, "ground_state": {"method": "r²SCAN", "program": "our DFT code", "energy_above_hull_meV_per_atom": 23, "magnetic_order": "none"}, "notes_on_the_results": {"notes": ["By Löwdin's projections, Sb1's p orbital along the axis of Vzz holds 1.26 electrons, and the two across it 1.03 each on average; Sb2's p orbital along the axis of Vzz holds 1.26 electrons, and the two across it 1.03 each on average; Sb3's p orbital along the axis of Vzz holds 1.16 electrons, and the two across it 1.19 each on average. These counts move charge from anions to cations, so they compare only between sites with like neighbours, and to about 0.03 electron. In our tests such counts followed large changes of a gradient, but not always those of about 10%.", "At Sr, Ni, Rh1 and Rh2, a coarser mesh of k-points may change the gradient by up to a quarter, or by 0.04 × 10²¹ V/m² where it is small."]}, "run_times": {"this_property": ["Our DFT code, r²SCAN single point with electric field gradients, 2 runs (10 atoms): 21 s (864 k-points) and 36 s (1,800 k-points) on 16 vCPUs (AMD EPYC).", "Our DFT code, r²SCAN single point (10 atoms, 384 k-points): 49 s on 4 vCPUs (AMD EPYC).", "Together these used 18 vCPU-minutes."]}}